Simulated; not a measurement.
{"fragment": "H2", "formula": "H2", "face": "Mo₅Si₃(110)", "about": "Part of a network of reactions for the thermal atomic layer deposition of Mo5Si3 on itself. The slab was cut from the crystal at rev-vdW-DF2's lattice (a = 9.661, c = 4.905 Å), and is 6.8 Å thick, with its lowest 39% of atoms held and Si outermost. In rev-vdW-DF2 it had the lowest surface energy of 18 endings of 3 low-index faces that aren't polar, each in its smallest cell, at chemical potentials midway between those of the film's equilibria with its two neighbouring solids. In rev-vdW-DF2's tests of this slab with Cl, CO and an adatom, a finer k-mesh than the energies' moved an energy of adsorption by up to 0.01 eV (0.7%), a wider cell (where the site was the same) by 0.010 eV (0.5%), and more held layers by 0.11 eV (5.8%), where the percentages are of those energies' mean size.", "method": "Plane-wave PAW DFT. rev-vdW-DF2 made the structures and vibrations, from starts that learned potentials proposed, and r²SCAN+rVV10, optB88-vdW and RPBE are single points on those structures. optB88-vdW is close kin to rev-vdW-DF2, so their agreement shows little, and RPBE has no dispersion, so it binds large fragments too weakly. A star marks what is adsorbed. Each fragment is alone in its cell on a clean face, where a film that grows is crowded and rough. Energies are electronic, with no zero-point energy unless they say so. The slab is Mo30Si24, with its lowest 21 atoms held, in a cell of 1.01 nm² by 22.5 Å, with a dipole correction. Its k-mesh is 2×2 shifted for structures and 3×3 for energies, which are extrapolated from a Gaussian smearing of 0.2 eV. Each energy had a search for lower electronic states. rev-vdW-DF2's also tested for a magnet, and the other methods have spin only where it found one. Free molecules and solids were relaxed in rev-vdW-DF2 too, in cells and meshes of their own, and each method has one cutoff for them and the slab. Atoms count as bonded within 1.22 times the sum of their covalent radii plus 0.1 Å, and hollows of different stacking aren't told apart. Wavenumbers are with the slab held still, so by the reduced mass the stretch of a bond to one of its atoms is too low, by up to about half where that atom is much the lighter.", "search": "The learned potential PET-MAD relaxed 40 starts, which were made by bringing the free molecule down onto the face, so a form that lies behind a barrier isn't among them. It then tried 16 changes to the lowest. Another learned potential relaxed 48 more starts. DFT relaxed 5 of the proposed structures.", "known_errors": ["Against 9 binding energies of H, O and small molecules on Ru, Rh and Ir, derived from measurements, the mean absolute error was 0.33 eV (29% of the mean size) in rev-vdW-DF2, 0.49 (43%) in r²SCAN+rVV10, 0.33 (29%) in optB88-vdW and 0.29 (25%) in RPBE. In rev-vdW-DF2, all of them were too strong. RPBE's error is mostly that of NH₃ and two alkanes, which it binds too weakly or not at all. In rev-vdW-DF2, 7 differences between them of over 0.2 eV (0.61 on average) were 25% off, and 100% had the right sign. So rev-vdW-DF2 missed our pass mark (0.2 eV and 25%, with differences under 50% off and 85% right in sign). Trends between faces are barely tested. No measured case had a halogen, a precursor or a large ligand, or was on Mo or a compound.", "A random 75 early fragments were searched again, about three times as hard and from another seed. In rev-vdW-DF2 that found a state over 0.1 eV lower (3% of a mean formation energy) in 6 of them, by at most 0.8 eV. The larger ones among them had had about 50 to 65 starts on PET-MAD, where later ones have 112."], "adsorption_energy_eV": {"reaction": "H2(g) → H2*", "rev-vdW-DF2": -0.06, "r²SCAN+rVV10": -0.05, "optB88-vdW": -0.07, "RPBE": 0.01, "range": "0.08 eV, of values near zero (0.02 eV without RPBE)", "signs": "too near zero to tell"}, "desorption": {"about": "Whole, by detailed balance with an ideal gas, assuming that every collision sticks with no barrier, on 15 sites a nm². It may react sooner. The adsorbate's atoms vibrate harmonically on a rigid slab, with imaginary modes and those under 50 cm⁻¹ raised to that, which understates the entropy of what is loosely bound.", "°C": [200, 300, 400], "rev-vdW-DF2_zero_point_change_on_adsorbing_eV": 0.03, "free_energy_of_adsorption_at_10_Pa_eV": {"rev-vdW-DF2": [0.63, 0.76, 0.88], "optB88-vdW": [0.61, 0.74, 0.87]}, "log10_rate_constant_per_s": {"rev-vdW-DF2": [11.4, 11.4, 11.3], "optB88-vdW": [11.3, 11.2, 11.2], "range": [0.1, 0.2, 0.1]}, "unbound_at_this_structure_or_too_weakly_bound_for_a_rate_in": ["r²SCAN+rVV10", "RPBE"]}, "in_rev-vdW-DF2": {"bonded": "no bond to the slab", "bonds_to_the_slab_Å": "none, and the nearest contact is 3.48 Å", "own_bonds_Å": {"H1–H2": 0.75}, "bader_charge_e": -0.01, "bader_charges_e": {"H1": -0.0, "H2": -0.01}, "work_function_eV": {"clean": 4.92, "with_it": 4.92}, "largest_move_of_a_slab_atom_Å": 0.0, "wavenumbers_cm-1": "17 85 112 119 131 4268", "structure_Å": "H1 0.00 0.00 2.96; H2 0.45 -0.36 2.48"}, "run_times": ["a search for a fragment's poses with the learned potential PET-MAD (56 atoms): 132 s on 16 vCPUs (Intel Xeon).", "relaxations with a learned potential, and not DFT (56 atoms): 4 s on one shared H100.", "rev-vdW-DF2 relaxation of a slab, 6 runs (54 to 56 atoms): 20 to 156 s each on 16 vCPUs (AMD EPYC, Intel Xeon).", "rev-vdW-DF2 single point on a slab, with a search for lower electronic states, 3 runs (54 to 56 atoms): 14 to 780 s each on 16 vCPUs (AMD EPYC, Intel Xeon).", "r²SCAN+rVV10 single point on a slab, with a search for lower electronic states, 2 runs (54 to 56 atoms): 105 to 269 s each on 16 vCPUs (Intel Xeon).", "optB88-vdW single point on a slab, with a search for lower electronic states, 2 runs (54 to 56 atoms): 19 to 32 s each on 16 vCPUs (AMD EPYC).", "RPBE single point on a slab, with a search for lower electronic states, 2 runs (54 to 56 atoms): 16 to 24 s each on 16 vCPUs (AMD EPYC, Intel Xeon).", "rev-vdW-DF2 force constants of an adsorbate by finite differences in the DFT code (56 atoms): 361 s on 16 vCPUs (Intel Xeon)."]}